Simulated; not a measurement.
{"about": "The threshold displacement energy is the least kinetic energy that one atom of a crystal has to be given for a defect to be left behind. It decides which ions and electrons damage the crystal in plasma etching, ion implantation and electron microscopy, and it depends strongly on the direction of the kick. This record gathers one atom's thresholds in all the directions that were calculated, each of which has a record of its own. Simulators of implantation and radiation damage take the mean over directions. The damage may be among any of the crystal's elements, and not only the struck one.", "case": "Te, bonded to 3 Sb, in Sb2Te3 (tetradymite structure)", "method": "Born–Oppenheimer molecular dynamics in r²SCAN, in VASP (plane waves to 300 eV, the PAW files Sb, Te, one mean-value k-point, no spin, and Gaussian smearing of 0.1 eV), in a cell of 140 atoms at the lattice constants of r²SCAN+rVV10. One atom of the relaxed crystal is given the kick, and our own velocity Verlet integrator moves the atoms on VASP's forces. Friction on the half of the atoms that lie farthest from the kick stands in for the rest of the crystal. A trajectory ends once every atom is back on a site of its own element, though not necessarily its first one, or once the damage has stopped changing. What is left is then relaxed, and counts as damage if an atom is still out of place and the cell lies over 0.5 eV above the perfect one. The kick is raised in strides of 20%, or more while no atom gets far, and the first stride that leaves damage is halved. Where an atom first went over 1.8 bonds and came back, at under two thirds of the threshold, the kicks 9.5% on either side are tried too. This is the bulk crystal, in which the next layer stops an atom that would leave a monolayer.", "limits": "The nuclei are classical and start at rest, with no thermal or zero-point motion, which would blur the threshold. The electrons stay in their lowest state without spin, so excited states and doping play no part. The cell as a whole is neutral, though a vacancy and an interstitial in it can take opposite charges. Damage counts as lasting if it's still there at the end, however small the barrier to its healing, so much of it may not survive at room temperature. A stronger kick doesn't always leave more damage, and a narrow window of damage can be missed between the kicks that were tried, or below them.", "tests_of_the_method": "The cell's size, the friction and the rules for ending a trajectory were tested without DFT, on 180 thresholds in eight classical models of Si, diamond, SiC, GaN, CdTe, quartz and MgO, against longer runs in cells of about 4,000 atoms with no friction, and with the damage relaxed in both. Of the thresholds for any damage, 60% were the same and 86% within 20%, but 8% differed by over a factor of 1.5, and those for a vacancy and an interstitial did about as well. In the same models a search in steps of 9.5% found a lower window of damage in a tenth of the cases, a median 30% lower. The PAW files' errors at short range are from two free atoms' energy in r²SCAN, in VASP at 400 eV, less that with all electrons, in PySCF. Of 24 relaxed vacancy–interstitial pairs that were drawn at random (in Al2O3, AlN, GaAs, Ge, MgO, Si3N4, SiC, SiGe, SiO2), and run for 0.5 ps at about 250 K, 24 lasted. ", "lab_check": "In crystals of this sort these thresholds haven't been checked against measurements. In oxides, the same method's least thresholds for O came out 60% and 72% under two measured ones.", "crystal_in_r²SCAN": {"name": "Sb2Te3 (tetradymite structure)", "axes_in_which_directions_are_indexed_Å": {"a": [4.286, 0.0, 0.0], "b": [-2.143, 3.712, 0.0], "c": [0.0, 0.0, 31.085]}, "volume_per_atom_Å³": 32.96, "masses_Da": {"Sb": 121.76, "Te": 127.6}, "shortest_distance_between_the_supercell's_images_Å": 17.2, "the_struck_atom's_bonds_Å": {"Sb": [2.99, 3.0, 3.01]}, "note": "The cell, and so its axes and volume, are r²SCAN+rVV10's.", "the_struck_atom's_Bader_charge": -0.34, "mean_Bader_charges": {"Sb": 0.59, "Te": -0.39}}, "threshold_in_r²SCAN_for_any_lasting_damage": {"least_found": {"eV": 7.93, "direction": "about 3° off [1 0 −1 0], 64° from pointing at a bonded neighbour"}, "mean_over_random_directions": {"eV": 15.9, "standard_error_eV": 1.9, "standard_error_as_percent": 12, "directions": 6, "note": "In 2 of its 6 directions, the kick empties a site of another element, and none of Te."}}, "threshold_in_r²SCAN_for_a_vacancy_and_an_interstitial": {"least_found": {"eV": 7.93, "direction": "about 3° off [1 0 −1 0], 64° from pointing at a bonded neighbour"}, "mean_over_random_directions": {"eV": 15.9, "standard_error_eV": 1.9, "standard_error_as_percent": 12, "directions": 6, "note": "In 2 of its 6 directions, the kick empties a site of another element, and none of Te."}}, "by_direction_in_r²SCAN": [{"direction": "about 3° off [0 0 0 1], 53° from pointing at a bonded neighbour", "unit_vector": [-0.05, 0.014, 0.999], "for_any_lasting_damage_eV": 11.4, "for_a_vacancy_and_an_interstitial_eV": 11.4, "note": "The site that is emptied is one of Sb.", "doubts": ["Some of these results are doubtful; see the notes after them."], "notes_on_the_results": {"doubts": ["At 11.9 eV an atom ends 0.86 bonds from its own site, close to where that site would count as empty or not, so the threshold for a vacancy may rest on our choice of that limit."]}}, {"direction": "about 3° off [0 0 0 −1], 121° from pointing at a bonded neighbour", "unit_vector": [-0.049, -0.017, -0.999], "for_any_lasting_damage_eV": 11.4, "for_a_vacancy_and_an_interstitial_eV": 11.4, "note": "In this direction the damage was watched three times as long as in others, since that of one kick had healed, or seemed to change, after the usual time."}, {"direction": "about 3° off [1 1 −2 0], 42° from pointing at a bonded neighbour", "unit_vector": [0.458, 0.889, 0.022], "for_any_lasting_damage_eV": 12.5, "for_a_vacancy_and_an_interstitial_eV": 12.5, "note": "In this direction the damage was watched three times as long as in others, since that of one kick had healed, or seemed to change, after the usual time."}, {"direction": "about 3° off [1 0 −1 0], 64° from pointing at a bonded neighbour", "unit_vector": [0.841, 0.54, -0.023], "for_any_lasting_damage_eV": 7.93, "for_a_vacancy_and_an_interstitial_eV": 7.93}, {"direction": "about 3° off the line of one of its bonds, towards that neighbour, 3° from pointing at a bonded neighbour", "unit_vector": [-0.698, -0.38, 0.607], "for_any_lasting_damage_eV": 34.2, "for_a_vacancy_and_an_interstitial_eV": 34.2, "doubts": ["Some of these results are doubtful; see the notes after them."], "notes_on_the_results": {"doubts": ["At 35.7 eV the interstitial went so far that it ends nearer a periodic image of its vacancy than the vacancy itself."]}}, {"direction": "about 3° off the line of one of its bonds, away from that neighbour, 86° from pointing at a bonded neighbour", "unit_vector": [0.718, 0.449, -0.531], "for_any_lasting_damage_eV": 19.7, "for_a_vacancy_and_an_interstitial_eV": 21.6, "note": "In this direction the damage was watched three times as long as in others, since that of one kick had healed, or seemed to change, after the usual time."}, {"direction": "random direction 1, along [0.93 −1 0.07 0.06], 19° from pointing at a bonded neighbour", "unit_vector": [0.802, -0.534, 0.267], "for_any_lasting_damage_eV": 18.0, "for_a_vacancy_and_an_interstitial_eV": 18.0}, {"direction": "random direction 2, along [−1 0.34 0.66 −0.45], 100° from pointing at a bonded neighbour", "unit_vector": [-0.416, -0.078, -0.906], "for_any_lasting_damage_eV": 21.6, "for_a_vacancy_and_an_interstitial_eV": 21.6, "note": "The site that is emptied is one of Sb. In this direction the damage was watched three times as long as in others, since that of one kick had healed, or seemed to change, after the usual time.", "doubts": ["Some of these results are doubtful; see the notes after them."], "notes_on_the_results": {"doubts": ["At 22.6 eV an atom ends 0.84 bonds from its own site, close to where that site would count as empty or not, so the threshold for a vacancy may rest on our choice of that limit."]}}, {"direction": "random direction 3, along [−0.48 1 −0.52 −0.01], 46° from pointing at a bonded neighbour", "unit_vector": [-0.481, 0.876, -0.04], "for_any_lasting_damage_eV": 13.7, "for_a_vacancy_and_an_interstitial_eV": 13.7}, {"direction": "random direction 4, along [0.93 −1 0.07 −0.01], 36° from pointing at a bonded neighbour", "unit_vector": [0.832, -0.554, -0.031], "for_any_lasting_damage_eV": 7.93, "for_a_vacancy_and_an_interstitial_eV": 7.93}, {"direction": "random direction 5, along [0.09 0.91 −1 0.08], 16° from pointing at a bonded neighbour", "unit_vector": [0.077, 0.941, 0.329], "for_any_lasting_damage_eV": 16.4, "for_a_vacancy_and_an_interstitial_eV": 16.4, "note": "The site that is emptied is one of Sb.", "doubts": ["Some of these results are doubtful; see the notes after them."], "notes_on_the_results": {"doubts": ["At 17.2 eV an atom ends 0.86 bonds from its own site, close to where that site would count as empty or not, so the threshold for a vacancy may rest on our choice of that limit."]}}, {"direction": "random direction 6, along [0.68 −1 0.32 0.05], 28° from pointing at a bonded neighbour", "unit_vector": [0.648, -0.731, 0.216], "for_any_lasting_damage_eV": 18.0, "for_a_vacancy_and_an_interstitial_eV": 18.0}], "structures": {"about": "Lengths are in Å, positions are Cartesian, and atoms are counted from 0.", "primitive_cell": {"symbols": ["Sb", "Sb", "Te", "Te", "Te"], "cell": [[2.1429, 1.2372, 10.3616], [-2.1429, 1.2372, 10.3616], [0.0, -2.4744, 10.3616]], "positions": [[0.0, 0.0, 12.3389], [0.0, 0.0, 18.7458], [0.0, 0.0, 0.0], [0.0, 0.0, 6.6796], [0.0, 0.0, 24.4051]]}, "struck_atom_of_the_primitive_cell": 3, "supercell_in_primitive_vectors": [[-4, 1, 2], [0, 3, -4], [0, -4, 3]], "struck_atom_of_the_supercell": {"number": 3, "starts_at": [-2.148, -13.604, -14.039]}}, "run_times": ["a leg of a r²SCAN trajectory in VASP, 205 runs (140 atoms): 182 to 3,956 s each on 32 vCPUs (AMD EPYC, Intel Xeon).", "r²SCAN relaxation after a trajectory, in VASP, 20 runs (140 atoms): 244 to 1,430 s each on 32 vCPUs (AMD EPYC, Intel Xeon)."]}